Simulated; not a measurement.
{"formula": "CrTaSe5", "space_group": "P2_1/m", "property": "plasma frequency and Fermi velocity", "method": {"name": "r²SCAN+rVV10", "program": "The DFT code and BoltzTraP2 26.3.1", "known_error": "In our tests on 28 metals, its plasma frequencies missed the measured ones by 13% in the median and were mostly too high, most of all in the magnets Fe and FeSn, at 1.7 and 2.6 times the measured."}, "notes": ["BoltzTraP2 interpolated the bands from 1420 irreducible k-points. The sums over the Fermi surface are at 300 K, without spin–orbit coupling. The plasma frequency is Drude's, unscreened. All electrons are taken to have one mean free path λ, which isn't calculated. Correlations that make electrons heavier are left out.", "These are the figures of the magnetic order that is given, and can change much with that order.", "The remaining notes are on the crystal's structure and ground state.", "Without a U, r²SCAN+rVV10 can turn an insulating sulfide or selenide with moments into a metal, as r²SCAN did GaV₄S₈ in our tests, though most such metals had no gap in HSE06 either.", "r²SCAN+rVV10 can give a metal moments that are too large, or that the real one lacks, and can choose the wrong order."], "caution": "Some of these results are doubtful; see the notes after them.", "structure": {"cell": {"a": 9.144, "b": 3.545, "c": 10.444, "beta": 116.87}, "sites": [["Cr", "2e", 0.0747, 0.25, 0.3951], ["Ta", "2e", 0.7639, 0.25, 0.8618], ["Se", "2e", 0.0212, 0.25, 0.1346], ["Se", "2e", 0.1384, 0.25, 0.652], ["Se", "2e", 0.3317, 0.25, 0.0012], ["Se", "2e", 0.4744, 0.25, 0.2584], ["Se", "2e", 0.7193, 0.25, 0.5861]], "relaxed_in": "r²SCAN+rVV10", "starting_structure": "a calculated one, made by putting other elements into a structure from the Materials Project or the Crystallography Open Database and relaxing it with the learned potential PET-OMat"}, "values": {"plasma_frequency_eV": 1.33, "rms_fermi_velocity_1e5_m_per_s": 2.75, "resistivity_times_mean_free_path_1e-16_ohm_m2": 83.2, "lowest_plasma_frequency_eV": 0.71, "highest_plasma_frequency_eV": 1.91, "resistivity_times_mean_free_path_along_best_axis_1e-16_ohm_m2": 44.0, "resistivity_times_mean_free_path_along_worst_axis_1e-16_ohm_m2": 233, "spin_polarisation_of_current_percent": 10}, "ground_state": {"method": "r²SCAN+rVV10", "program": "dft", "energy_above_hull_meV_per_atom": 0, "magnetic_order": "ferromagnetic", "kind_of_order_is_decided_in_this_method": false}, "notes_on_the_results": {"notes": ["The plasma frequency is 1.91 eV along b, 1.09 at 3° from a and 0.71 at 3° from the normal to the ab plane, with a root mean square of 1.33.", "The resistivity times λ is 44.0 × 10⁻¹⁶ Ω m² along b, 111 at 3° from a and 233 at 3° from the normal to the ab plane, with a harmonic mean of 83.2.", "The mean plasma frequency is 0.99 eV for the majority spin and 0.89 eV for the minority spin, which add in squares. In these sums the two spins have 0.13 and 0.06 states per eV and atom, with root-mean-square velocities of 2.45 and 3.34 × 10⁵ m/s. With one relaxation time, the current's spin polarisation is 10%, in favour of the majority spin.", "In this method it has few carriers, whose number rests on a slight overlap of the bands, so these figures are only rough.", "The remaining notes are on the crystal's structure and ground state.", "The magnetic order is undecided, since the lowest states are too close to rank with confidence."]}, "run_times": {"this_property": ["r²SCAN+rVV10 single point with band energies, 9 runs (14 atoms, 384 k-points, spin-polarised): from 61 s (bands at 320 k-points) to 1.7 min (bands at 474 k-points) on 16 vCPUs (AMD EPYC), summing to 12 min.", "BoltzTraP2, band interpolation and Boltzmann transport, 4 runs (14 atoms, 10 bands): from 2 s (78 irreducible k-points) to 9 s (1,420 irreducible k-points) on 4 vCPUs (Intel Xeon), summing to 16 s.", "Together these used 3.2 vCPU-hours."]}}